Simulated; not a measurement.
{"formula": "Cs6SrCl8", "space_group": "R-3", "property": "Bader charges", "method": {"name": "r²SCAN+rVV10, with Bader's analysis of the density", "program": "our DFT code", "known_error": "In our tests on over 100 crystals, our DFT code's and VASP's mean charges of an element differed by 0.01 e in the median, and by about 0.3 e at most, in perchlorates, where our DFT code's match a calculation with all the electrons."}, "notes": ["A Bader charge is not an oxidation state: in a salt it's usually smaller, and in an alloy it also counts how the atoms share the space.", "Our own script averages the atoms' charges, and gives any maximum of the density on a bond between two like atoms of a non-metal or metalloid to those atoms.", "The remaining notes are on the crystal's structure and ground state.", "The gap of a halide in r²SCAN+rVV10 is typically 25 to 35% too narrow, by our tests."], "values": {"mean_charges_e": {"Cs": 0.86, "Sr": 1.61, "Cl": -0.84}, "mean_basin_volumes_Å3": {"Cs": 37.5, "Sr": 18.5, "Cl": 36.5}}, "structure": {"cell": {"a": 9.925, "c": 19.985}, "sites": [["Cs", "18f", 0.0171, 0.4102, 0.9167], ["Sr", "3a", 0, 0, 0], ["Cl", "6c", 0, 0, 0.3438], ["Cl", "18f", 0.008, 0.2455, 0.0806]], "relaxed_in": "r²SCAN+rVV10", "starting_structure": "a calculated one from the Alexandria database"}, "ground_state": {"method": "r²SCAN+rVV10", "program": "our DFT code", "energy_above_hull_meV_per_atom": 37, "magnetic_order": "none"}, "notes_on_the_results": {"notes": ["The basins leave out 6% of the cell, where the density is under 0.001 electrons per bohr³."]}, "run_times": {"this_property": ["Our DFT code, r²SCAN+rVV10 single point with Bader charges (15 atoms, 80 k-points): 14 s on 16 vCPUs (Intel Xeon)."]}}